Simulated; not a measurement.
{"formula": "BaPd2AuP", "space_group": "P4/nmm", "property": "Bader charges", "method": {"name": "r²SCAN, with Bader's analysis of the density", "program": "our DFT code", "known_error": "In our tests on over 100 crystals, our DFT code's and VASP's mean charges of an element differed by 0.01 e in the median, and by about 0.3 e at most, in perchlorates, where our DFT code's match a calculation with all the electrons."}, "notes": ["A Bader charge is not an oxidation state: in a salt it's usually smaller, and in an alloy it also counts how the atoms share the space.", "Our own script averages the atoms' charges, and gives any maximum of the density on a bond between two like atoms of a non-metal or metalloid to those atoms.", "Electrons between the atoms, as in an electride, count as an atom's unless the density has a maximum there.", "The values leave out spin–orbit coupling."], "structure": {"origin_choice": 2, "cell": {"a": 6.217, "c": 5.346}, "sites": [["Ba", "2a", 0.75, 0.25, 0], ["Pd", "4e", 0, 0, 0.5], ["Au", "2c", 0.25, 0.25, 0.1578], ["P", "2c", 0.25, 0.25, 0.6966]], "relaxed_in": "r²SCAN", "starting_structure": "a calculated one, made by putting other elements into a structure from the Materials Project or the Crystallography Open Database and relaxing it with the learned potential PET-OMat"}, "values": {"mean_charges_e": {"Ba": 1.36, "Pd": -0.24, "Au": -0.5, "P": -0.39}, "mean_basin_volumes_Å3": {"Ba": 23.5, "Pd": 20.0, "Au": 22.7, "P": 17.1}}, "ground_state": {"method": "r²SCAN", "program": "our DFT code", "energy_above_hull_meV_per_atom": 25, "magnetic_order": "none"}, "run_times": {"this_property": ["Our DFT code, r²SCAN single point with Bader charges (10 atoms, 432 k-points): 29 s on 4 vCPUs (AMD EPYC)."]}}